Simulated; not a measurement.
{"formula": "CuCoSiS4", "space_group": "Imma", "property": "band gap under pressure", "method": {"name": "r²SCAN, from cells of slightly less and more volume with the shape and atoms relaxed, at 0 K", "program": "dft", "known_error": "In our tests of r²SCAN on nine mostly stiff crystals without moments, the gap's dE/d ln V was on average 1.0 eV from the measured one and its dE/dP 7 meV per GPa, though a soft crystal's error per GPa can be many times that."}, "notes": ["The remaining notes are on the crystal's structure and ground state.", "r²SCAN puts Cu's and Ag's filled d levels too high, so such a compound's gap is typically 0.6 to 1.1 eV too narrow, and can close."], "caution": "Some of these results are doubtful; see the notes after them.", "values": {"gap_slope_with_pressure_meV_per_GPa": 3.7, "gap_slope_with_log_volume_eV": -0.43, "least_direct_gap_slope_with_log_volume_eV": -1.01, "hydrostatic_bulk_modulus_GPa": 116}, "structure": {"cell": {"a": 6.801, "b": 6.753, "c": 9.481}, "sites": [["Cu", "4e", 0, 0.25, 0.6308], ["Co", "4c", 0.25, 0.25, 0.25], ["Si", "4a", 0, 0, 0], ["S", "8h", 0, 0.0261, 0.2392], ["S", "8i", 0.2664, 0.25, 0.489]], "relaxed_in": "r²SCAN", "starting_structure": "a guess, made by putting other elements into a known structure and scaling its cell"}, "ground_state": {"method": "r²SCAN", "program": "dft", "energy_above_hull_meV_per_atom": 0, "band_gap_eV": 0.66, "magnetic_order": "none"}, "notes_on_the_results": {"notes": ["With 2% less and more volume (steps of 0.02 in ln V), and the shape and atoms relaxed, the pressure changes by +2.44 and −2.22 GPa, which is a bulk modulus of 116 GPa. Each 1% of volume changes a by 0.34%, b by 0.34% and c by 0.33%.", "The r²SCAN gap changes by +8 meV when squeezed and by −9 meV when stretched, so dE/d ln V is −0.43 eV and dE/dP is 3.7 meV per GPa.", "The least direct gap changes by +20 meV when squeezed and by −21 meV when stretched, so its dE/d ln V is −1.01 eV and its dE/dP is 8.7 meV per GPa.", "A slope of under 1 eV in the volume is within the method's error, so even its sign is unsure."]}, "run_times": {"this_property": ["r²SCAN relaxation in a fixed cell, 6 runs (14 atoms, 192 k-points): from 8 s (1 step) to 17 s (4 steps) on 16 vCPUs (Intel Xeon), summing to 71 s.", "r²SCAN single point with band energies, 3 runs (14 atoms, 5×5×5 k-mesh): from 22 s (bands at 45 k-points) to 24 s (bands at 48 k-points) on 4 vCPUs (Intel Xeon), summing to 69 s.", "Together these used 24 vCPU-minutes."]}}